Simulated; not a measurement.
{"formula": "FeNi4Pt7", "space_group": "P-1", "property": "plasma frequency and Fermi velocity", "method": {"name": "r²SCAN", "program": "The DFT code and BoltzTraP2 26.3.1", "known_error": "In our tests on 28 metals, its plasma frequencies missed the measured ones by 13% in the median and were mostly too high, most of all in the magnets Fe and FeSn, at 1.7 and 2.6 times the measured."}, "notes": ["BoltzTraP2 interpolated the bands from 16101 irreducible k-points. The sums over the Fermi surface are at 300 K, without spin–orbit coupling. The plasma frequency is Drude's, unscreened. All electrons are taken to have one mean free path λ, which isn't calculated. Correlations that make electrons heavier are left out.", "These are the figures of the magnetic order that is given, and can change much with that order.", "The remaining notes are on the crystal's structure and ground state.", "r²SCAN puts the magnetic metals Cr, Fe and Co too low in energy beside many of their compounds, so one that has been made can seem unstable, most of all where that element is among its competing phases.", "r²SCAN can give a metal moments that are too large, or that the real one lacks, and can choose the wrong order."], "structure": {"cell": {"a": 4.684, "b": 5.358, "c": 7.102, "alpha": 77.45, "beta": 71.28, "gamma": 88.96}, "sites": [["Fe", "1a", 0, 0, 0], ["Ni", "2i", 0.1707, 0.4159, 0.336], ["Ni", "2i", 0.3386, 0.8347, 0.6651], ["Pt", "1c", 0, 0.5, 0], ["Pt", "2i", 0.1618, 0.9175, 0.3404], ["Pt", "2i", 0.3231, 0.3334, 0.665], ["Pt", "2i", 0.4904, 0.7504, 0.9982]], "relaxed_in": "r²SCAN", "starting_structure": "a calculated one from the Alexandria database"}, "values": {"plasma_frequency_eV": 4.26, "rms_fermi_velocity_1e5_m_per_s": 3.46, "resistivity_times_mean_free_path_1e-16_ohm_m2": 11.7, "lowest_plasma_frequency_eV": 3.9, "highest_plasma_frequency_eV": 4.72, "resistivity_times_mean_free_path_along_best_axis_1e-16_ohm_m2": 10.1, "resistivity_times_mean_free_path_along_worst_axis_1e-16_ohm_m2": 12.9, "spin_polarisation_of_current_percent": 39}, "ground_state": {"method": "r²SCAN", "program": "dft", "energy_above_hull_meV_per_atom": 59, "magnetic_order": "ferromagnetic"}, "notes_on_the_results": {"notes": ["The plasma frequency is 4.72 eV at 21° from [11−1], 4.13 at 19° from a and 3.90 at 14° from [011], with a root mean square of 4.26.", "The resistivity times λ is 10.1 × 10⁻¹⁶ Ω m² at 19° from the normal to the ac plane, 12.5 at 22° from a and 12.9 at 15° from [1−1−1], with a harmonic mean of 11.7.", "The mean plasma frequency is 3.56 eV for the majority spin and 2.35 eV for the minority spin, which add in squares. In these sums the two spins have 0.18 and 0.61 states per eV and atom, with root-mean-square velocities of 6.00 and 2.18 × 10⁵ m/s. With one relaxation time, the current's spin polarisation is 39%, in favour of the majority spin."]}, "run_times": {"this_property": ["r²SCAN single point with band energies, 76 runs (12 atoms, 540 k-points, spin-polarised): from 56 s (bands at 343 k-points) to 4.1 min (bands at 342 k-points) on 16 vCPUs, summing to 1.7 h.", "BoltzTraP2, band interpolation and Boltzmann transport, 3 runs (12 atoms): from 14 s (21 bands, 242 irreducible k-points) to 28 s (22 bands, 1,924 irreducible k-points) on 4 vCPUs (AMD EPYC), summing to 57 s.", "BoltzTraP2, band interpolation and Boltzmann transport, 2 runs (12 atoms, 22 bands): 85 s (5,475 irreducible k-points) and 15 min (16,101 irreducible k-points) on 32 vCPUs (Intel Xeon).", "Together these used 36 vCPU-hours."]}}